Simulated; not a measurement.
{"formula": "URu2Si2", "space_group": "I4/mmm", "property": "relaxed structure and ground state", "method": {"name": "optB88-vdW", "program": "VASP 6.6.1", "in_general": "The crystal is relaxed with density functional theory in VASP, a plane-wave PAW code, using optB88-vdW, a nonlocal van der Waals functional, with spin. DFT starts from a learned potential's guess (PET-MAD or PET-OMat) where that lies near the starting structure, and from the starting structure too where the guess goes far. A few collinear magnetic orders are tried wherever a moment survives, and the relaxation keeps the starting symmetry unless such an order lowers it. All this is at 0 K, for perfectly ordered crystals, without zero-point energy, spin–orbit coupling or a Hubbard U. VASP gives the energies, forces and stresses, and our own optimiser moves the atoms and the cell, with the stress corrected for the finite cutoff.", "caveats": ["The moments on uranium are the spins alone, without the orbital moment, which opposes the spin and is usually as large or larger. The real moments on uranium, and their order, may be quite different, and in many such metals they vanish.", "Spin–orbit coupling, which is left out, splits the 5f bands of uranium, and DFT can miss strong correlation in them, so the real states at the Fermi level may be quite different.", "A partly filled f shell can have several states, which VASP didn't search, so this one may not be the lowest. We haven't tested this functional against measurements on such crystals."]}, "notes": ["The moments on uranium are the spins alone, without the orbital moment, which opposes the spin and is usually as large or larger. The real moments on uranium, and their order, may be quite different, and in many such metals they vanish.", "Uranium has no stable isotope, so this crystal is radioactive.", "A partly filled f shell can have several states, which VASP didn't search, so this one may not be the lowest. We haven't tested this functional against measurements on such crystals."], "structure": {"cell": {"a": 4.167, "c": 9.558}, "sites": [["U", "2a", 0, 0, 0], ["Ru", "4d", 0, 0.5, 0.25], ["Si", "4e", 0, 0, 0.3731]], "relaxed_in": "optB88-vdW", "starting_structure": "a measured one from the Crystallography Open Database", "before_relaxation": {"space_group": "I4/mmm", "cell": {"a": 4.13, "c": 9.6}, "sites": [["U", "2a", 0, 0, 0], ["Ru", "4d", 0, 0.5, 0.25], ["Si", "4e", 0, 0, 0.371]]}}, "values": {"volume_Å3_per_atom": 16.59, "density_g_per_cm3": 9.93, "formation_energy_eV_per_atom": -0.625, "band_gap_eV": 0.0, "magnetic_order": "antiferromagnetic", "net_spin_moment_μB_per_formula_unit": 0.0, "largest_atomic_spin_moment_μB": 1.91}, "measured": ["Measured at an unlisted temperature: a = 4.130 Å and c = 9.600 Å (Burlet et al., Journal of Magnetism and Magnetic Materials 108, 202, 1992; COD 1539916). The relaxed volume is 1.4% larger. In the measured cell, the relaxed fractional coordinates put every atom within 0.02 Å of its measured place."], "notes_on_the_results": {"notes": ["Relaxed URu₂Si₂: space group I4/mmm, 5 atoms in the primitive cell, 16.59 Å³ per atom, 9.93 g/cm³", "Neighbours: U has 8 Ru at 3.17 Å and 8 Si at 3.19 Å [2 more Si at 3.57 Å]. Ru has 4 Si at 2.39 Å, 4 Ru at 2.95 Å and 4 U at 3.17 Å. Si has 4 Ru at 2.39 Å, 1 Si at 2.43 Å and 4 U at 3.19 Å [1 more U at 3.57 Å].", "Formation energy: −0.625 eV per atom, from α-U (space group Cmcm), hcp Ru (space group P6_3/mmc) and Si (space group Fd-3m).", "Magnetism: antiferromagnetic, with no net moment. Spins are opposed in all of the U–U pairs at 4.17 Å and in half at 5.61 Å. The spins form alternating (110) layers, 2.9 Å apart. The moments within atomic spheres, whose radii are about 0.4 of each atom's shortest bond and so grow with it, are U ±1.91 μB.", "This is the lowest state found from five collinear starts. On the structure relaxed from parallel spins, rougher runs with fewer k-points give the states these energies in meV per U, by the share of U–U pairs that are opposed: this order (all at 4.17 Å and half at 5.61 Å), −9.9; parallel, 0; half at 4.17 Å and half at 5.61 Å, +9.2; none at 4.17 Å and all at 5.61 Å, +99. With each relaxed and with the full k-points, this state lies 12.1 meV per U below parallel spins. The list leaves out the state without moments, which lies at +199.", "Band gap (optB88-vdW): none, so it is a metal. The density of states at the Fermi level, averaged over about 0.1 eV, is 0.91 per eV per atom. Spin–orbit coupling, which is left out, splits the 5f bands of uranium, and DFT can miss strong correlation in them, so the real states at the Fermi level may be quite different."]}, "run_times": {"this_calculation": ["VASP, optB88-vdW single point, 10 runs: from 48 s (5 atoms, 288 k-points, spin-polarised, light settings) to 21 min (10 atoms, 300 k-points, spin-polarised) on 16 vCPUs, summing to 69 min.", "The learned potential PET-OMat, finite-difference Hessian to precondition DFT's relaxation, 3 runs: from 7 s (10 atoms) to 9 s (5 atoms) on 4 vCPUs (Intel Xeon), summing to 24 s.", "VASP, optB88-vdW relaxation, 3 runs (spin-polarised, 3 steps): from 2.1 min (5 atoms, 245 k-points) to 26 min (10 atoms, 128 k-points) on 16 vCPUs (AMD EPYC), summing to 41 min.", "VASP, optB88-vdW single point with band energies (10 atoms, 300 k-points, bands at 136 k-points, spin-polarised): 23 min on 16 vCPUs (AMD EPYC).", "Together these used 35 vCPU-hours."]}}